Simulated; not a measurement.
{"formula": "NbS2", "space_group": "R3m", "property": "vacancy", "of": {"defect": "Nb vacancy", "charge": 0}, "method": {"name": "r²SCAN+rVV10 supercell, relaxed in a fixed cell", "program": "dft", "known_error": "In 25 pure metals the vacancy's energy was 0.3 eV from the measured one on average and up to 1.1 eV off, and five vacancies other than O's in compounds with a gap were 0.2 to 1.1 eV too low; no alloy or metallic compound was checked, and of magnetic compounds only two oxides, whose O vacancies were 0.3 and 0.9 eV too high."}, "notes": ["Those differ slightly, which adds to the error of any difference between the runs, and can by itself fail a check.", "It is in an antiferromagnetic supercell of 60 atoms that repeats every 10.4 Å.", "In the compound the chemical potential of Nb is at most its element's, and wherever it is lower, the vacancy costs less by as much.", "Only the neutral defect was calculated, though in a crystal with a gap a charged one may cost less.", "The remaining notes are on the crystal's structure and ground state.", "r²SCAN+rVV10 can choose the wrong magnetic order, or give one to a crystal that really has none."], "caution": "The crystal's structure or ground state is in some doubt; see the notes after the results.", "structure": {"cell": {"a": 3.34, "c": 18.383}, "sites": [["Nb", "3a", 0, 0, 0], ["S", "3a", 0, 0, 0.2487], ["S", "3a", 0, 0, 0.4183]], "relaxed_in": "r²SCAN+rVV10", "starting_structure": "a calculated one from the Materials Project"}, "values": {"formation_energy_with_its_atom_put_in_its_element_eV": 6.01, "the_same_with_no_atom_moved_eV": 6.9, "element_as": "bcc Nb (space group Im-3m)", "change_of_net_moment_muB": 1.0}, "ground_state": {"method": "r²SCAN+rVV10", "program": "dft", "energy_above_hull_meV_per_atom": 0, "magnetic_order": "antiferromagnetic"}, "notes_on_the_results": {"notes": ["A magnetic order or a slight distortion makes its Nb atoms unlike, and this is the cheapest that was calculated.", "Relaxing moves the nearest atoms: 6 S by between 0.62 Å inwards and 0.19 Å outwards. The distances that shorten by 0.4 Å or more, to under 3.6 Å, are 2 S–S from 3.12 to 2.11 Å and 1 S–S from 4.57 to 3.45 Å.", "The crystal's gap in r²SCAN+rVV10 is 0.20 eV, and the vacancy leaves no level deep in it, and no free electrons or holes.", "A learned potential (PET-OMat) gave DFT its first guesses. It also pushed the atoms around this vacancy to look for other minima, and the lowest that it reached in that way led DFT to the form that counts. Such a search can miss a still lower one. 12 further starting structures for DFT had a new bond or two between the vacancy's anions. Those gave no clearly lower form. Also relaxed: another Nb from a pushed guess, 0.05 eV higher (its largest move is S's 0.73 Å and its shortest new contact is S–S at 2.11 Å); Nb from a starting structure with bonded anions, 0.08 eV higher (its largest move is S's 0.53 Å, its shortest new contact is S–S at 2.11 Å and its highest filled level lies about 0.1 eV above the valence band); another Nb from a starting structure with bonded anions, 0.09 eV higher (its largest move is S's 0.54 Å, its shortest new contact is S–S at 2.11 Å and its highest filled level lies about 0.1 eV above the valence band); Nb from a starting structure with bonded anions, 0.29 eV higher; another Nb from a starting structure with bonded anions, 0.32 eV higher; another Nb from a starting structure with bonded anions, 0.34 eV higher; Nb from a starting structure with bonded anions, 0.35 eV higher; another Nb from a starting structure with bonded anions, 0.60 eV higher; another Nb from its first guess, 0.63 eV higher; Nb from its first guess, 0.67 eV higher.", "The remaining notes are on the crystal's structure and ground state.", "In its magnetic order, a distortion shifts atoms by up to 0.01 Å, which is averaged out in the structure that is given.", "Calculated moments can open a gap as narrow as this crystal's in one that is really a metal, as r²SCAN's do in TaSe₂, though a real gap may also be wider."]}, "run_times": {"this_property": ["The learned potential PET-OMat, relaxations of a supercell with a vacancy (59 atoms, 2 defect positions): 51 s on 16 vCPUs (AMD EPYC).", "r²SCAN+rVV10 relaxation in a fixed cell, 17 runs (8 k-points, spin-polarised): from 80 s (59 atoms, 6 steps) to 3.7 min (59 atoms, 14 steps) on 16 vCPUs (AMD EPYC), summing to 35 min.", "r²SCAN+rVV10 single point, 33 runs (spin-polarised): from 19 s (12 atoms, 180 k-points) to 3.5 min (59 atoms, 36 k-points) on 16 vCPUs (AMD EPYC), summing to 37 min.", "r²SCAN+rVV10 single point (12 atoms, 40 k-points, spin-polarised): 19 s on 4 vCPUs (AMD EPYC).", "r²SCAN+rVV10 single point (59 atoms, 8 k-points, spin-polarised): 3.6 min on 16 vCPUs (AMD EPYC).", "Together these used 20 vCPU-hours.", "Its runs, timed or not, include those on the perfect crystal, but not any shared ones behind its element's energy."]}}